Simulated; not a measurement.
{"material": "amorphous SiO₂/largely crystalline HfO₂ with an oxide layer of 50% Dy and 50% La, at 3.6×10¹⁴ cations/cm²", "family": "thinner and thicker dipole layers between amorphous silica and largely crystalline hafnia", "design": {"dopant": "La", "codopant": "Dy", "share": 50, "cations": 4}, "added_cations_1e14_per_cm2": {"Dy": 1.81, "La": 1.81}, "method": "Learned potentials made this structure. NEP89 quenched the two films, and PET-MAD relaxed them, and then, with every mass set to 25 u, melted the middle of the stack at 5000 K, held it at 3200 K for 4.5 ps, cooled it to 1400 K in 9 ps and then to 100 K, and relaxed it. r²SCAN in our DFT code at 500 eV (PAW, Γ point, dipole correction) then relaxed it for up to 12 steps, towards 0.12 eV/Å. Atoms tagged 0 stayed where the potentials put them, and those tagged 2 moved as one body. The undoped stacks' and crystalline oxides' values were calculated beforehand in our DFT code, with the same PAW files. A threshold shift is the vacuum step of a blank, which is the same stack with a layer of HfO₂, less this stack's. The learned potential is poor for open 4f shells, so it melted Y in place of Dy, and only the DFT relaxation tells the two apart. There Dy is trivalent, with its 4f electrons held in the core, so their levels are left out of the gap. The blank's layer has as many cations as this one. What HSE06 adds to the blank is taken from a blank with eight. No cell was tested for whether bonds still join the silica to the hafnia.", "check_against_measurements": "At this dose the method failed its check. With La, Al and Y, mean shifts from the blank were 0.165 V off, where predicting no shift gives 0.166, though the three came out in the measured order. From the stack with no layer, which wasn't the check's zero, they were 0.05 V off. The measured values were interpolated or scaled from other doses, and the other elements and quantities are unchecked at this one. Measured with Dy alone, in other stacks: about −0.25 V from a 1 nm cap, of which an unknown share reached the interface (Van Elshocht et al., Journal of Vacuum Science and Technology B 27, 209, 2009). Measured with La alone, in other stacks: −55 mV for each 10¹⁴/cm² (Suarez-Segovia et al., IEEE Electron Device Letters), and −0.35 V from a cap of unknown dose (Sato et al., VLSI Symposium 2008).", "limits": "There is no silicon channel, gate metal or fixed charge, and the layer was put at the interface by hand. The potentials have no explicit long-range electrostatics. PET-MAD's energies favour large dipoles more than r²SCAN's do, so it probably exaggerates differences between layers. The slab's free faces can set its gap. The melt's height is fixed by an assumed volume for each oxide, which the added thickness mostly repeats.", "note": "This is one small glass. Its step scatters from glass to glass by 0.6 to 1.2 V, depending on the layer, so only the mean of many is a prediction. A state's shares are as our DFT code divides it among the atoms, and another division would give other shares.", "caution": "Some of these results are doubtful; see the notes after them.", "zero_of_the_shifts": "The blank only adds HfO₂ to HfO₂, which should shift nothing, yet its vacuum step lies 0.21 ± 0.05 V from that of the stack with no layer, for an unknown cause. So the zero of these shifts is unsure by about that much, and those from the blank were mostly more negative than the measured ones.", "threshold_shift_of_all_cells_V": {"mean": -0.312, "standard_error": 0.072, "cells": 128, "mean_from_the_stack_with_no_layer": -0.099}, "r2SCAN": {"vacuum_step_hafnia_less_silica_eV": -1.279, "slab_gap_eV": 4.42, "highest_filled_state_shares": {"O": 0.95, "Si": 0.0, "Hf": 0.05, "La": 0.0, "Dy": 0.0}, "lowest_empty_state_shares": {"O": 0.25, "Si": 0.06, "Hf": 0.05, "La": 0.63, "Dy": 0.01}, "threshold_shift_V": -0.512, "largest_force_left_eV_per_angstrom": 0.069, "dopants": {"Dy": {"effective_coordination_number": 4.44, "oxygen_bond_angstrom": 2.207, "share_of_its_oxygens_on_Si": 0.64, "share_of_its_oxygens_on_Hf": 0.45}, "La": {"effective_coordination_number": 6.45, "oxygen_bond_angstrom": 2.525, "share_of_its_oxygens_on_Si": 0.62, "share_of_its_oxygens_on_Hf": 0.69}}, "Si_O_Si_bridges": 43, "oxygens_on_one_Si": 10, "O_O_bonds": 0}, "structure_from_the_learned_potentials": {"cell_angstrom": [10.5, 10.5, 28.0], "elements": "O Si O O O O O O O O O O O Si Si Si O O Si Si O O O O Si Si O Si Si O Si O Si O O O O Si O Si Si O O O Si O O O O O Si O O O O O O O Si O Si O Si O O Si Si Si Si O O O O Hf O O O Hf O O O Hf O O Hf O O Hf Hf O O Hf O O O O Hf O O O O Hf Hf O Hf O Hf Hf O Hf O O O Hf O O Hf O O Hf O O O Hf Hf O Hf O O O O Hf Hf O O Hf O O O O O Hf O O O O La O Dy O La O O Dy", "tags": "1001100011101111001100100000111001101100011111010110100111100001110011001211212221112211222111111221212222212112122211212211211122122112211122211111111111", "positions_angstrom": [[7.396, 6.607, 12.256], [8.002, 7.991, 6.239], [7.133, 3.147, 7.61], [7.993, 6.432, 9.511], [1.212, 5.715, 10.917], [8.863, 3.274, 5.702], [6.727, 7.056, 5.852], [1.797, 2.548, 8.689], [7.781, 4.102, 12.386], [7.511, 1.482, 12.449], [1.721, 8.018, 9.903], [3.029, 1.208, 6.775], [10.081, 7.376, 12.306], [5.161, 8.621, 14.408], [8.385, 2.813, 13.169], [4.13, 3.091, 12.925], [7.755, 9.486, 5.577], [6.931, 1.698, 5.353], [6.545, 5.122, 12.067], [3.68, 7.744, 11.932], [6.109, 5.636, 7.985], [7.339, 0.576, 7.714], [0.389, 2.558, 10.772], [2.779, 5.827, 8.591], [5.842, 5.8, 6.398], [6.678, 1.872, 8.48], [9.803, 2.257, 8.158], [6.895, 0.259, 6.155], [4.915, 9.309, 9.797], [1.024, 8.934, 15.355], [0.895, 6.409, 12.346], [10.271, 7.116, 8.37], [10.006, 3.238, 6.839], [2.156, 7.65, 12.669], [4.937, 1.987, 11.971], [5.298, 10.439, 6.157], [6.008, 5.284, 10.549], [6.283, 1.355, 11.296], [10.113, 4.796, 7.285], [2.876, 5.554, 6.991], [8.895, 7.682, 9.028], [6.949, 2.164, 10.041], [10.037, 2.638, 13.109], [4.989, 10.207, 14.127], [8.496, 7.831, 12.06], [0.453, 0.294, 9.516], [8.03, 8.326, 7.824], [0.922, 5.514, 13.628], [1.516, 6.285, 6.406], [3.991, 2.633, 14.499], [0.978, 2.268, 12.262], [4.183, 9.732, 8.323], [5.914, 10.423, 10.528], [0.881, 2.665, 6.19], [4.234, 6.1, 6.267], [8.982, 8.494, 10.463], [3.652, 6.505, 10.911], [3.83, 9.106, 11.034], [2.29, 6.526, 9.956], [3.01, 3.944, 6.797], [10.464, 6.344, 6.946], [6.355, 4.455, 5.583], [4.367, 0.51, 7.36], [7.906, 2.695, 14.711], [8.202, 9.122, 12.923], [6.378, 6.354, 9.399], [2.219, 2.569, 7.109], [7.271, 3.165, 5.997], [0.443, 1.876, 9.295], [5.699, 7.87, 9.564], [9.401, 7.14, 5.94], [5.075, 1.674, 8.263], [7.555, 9.888, 18.819], [9.206, 9.996, 22.219], [8.898, 9.675, 16.723], [2.936, 9.962, 17.246], [5.706, 8.533, 20.826], [9.148, 5.782, 18.484], [2.206, 0.756, 20.639], [2.207, 3.281, 20.827], [7.457, 0.79, 22.595], [7.314, 8.355, 17.39], [1.767, 4.676, 16.614], [9.085, 7.18, 16.987], [7.455, 7.414, 21.115], [3.955, 6.041, 22.587], [6.55, 1.296, 16.656], [3.752, 3.806, 16.238], [2.207, 9.998, 22.22], [3.957, 8.848, 22.647], [9.204, 0.75, 20.636], [5.923, 0.724, 18.48], [9.358, 1.874, 16.94], [5.167, 4.433, 12.777], [5.478, 9.447, 17.675], [7.487, 7.127, 19.008], [7.589, 3.114, 16.928], [3.957, 0.79, 22.59], [2.207, 8.531, 20.828], [5.671, 6.924, 17.162], [5.707, 6.007, 20.634], [2.059, 5.8, 18.534], [3.956, 2.166, 21.12], [9.206, 3.276, 20.831], [5.706, 4.75, 22.216], [7.453, 3.6, 22.645], [3.955, 7.417, 21.117], [0.379, 3.282, 17.294], [7.455, 8.848, 22.642], [3.988, 8.196, 17.351], [4.048, 1.6, 18.909], [0.458, 3.597, 22.645], [7.458, 4.586, 18.557], [5.707, 9.999, 22.219], [9.208, 8.527, 20.827], [0.454, 6.038, 22.595], [9.19, 0.544, 18.442], [3.834, 7.136, 19.044], [9.21, 6.0, 20.634], [2.199, 0.845, 18.455], [2.201, 6.005, 20.637], [3.957, 3.6, 22.645], [2.061, 7.28, 17.12], [0.184, 8.487, 17.092], [0.456, 7.411, 21.121], [0.403, 4.615, 18.822], [5.642, 5.469, 18.492], [5.705, 3.951, 16.886], [0.457, 8.847, 22.647], [7.456, 6.041, 22.587], [2.48, 3.047, 12.473], [2.206, 4.749, 22.218], [7.455, 2.163, 21.121], [0.354, 7.188, 18.95], [3.752, 4.637, 18.318], [0.457, 2.162, 21.119], [5.706, 3.282, 20.825], [7.532, 1.999, 18.919], [3.879, 5.372, 15.212], [0.487, 1.988, 18.963], [5.709, 0.756, 20.638], [9.206, 4.748, 22.219], [0.454, 0.788, 22.591], [2.07, 2.023, 16.75], [4.853, 7.715, 13.049], [0.476, 10.006, 18.385], [2.625, 0.116, 14.894], [3.809, 8.253, 15.286], [0.707, 9.459, 11.065], [9.259, 4.415, 16.836], [7.534, 0.136, 14.685], [6.553, 8.486, 15.249], [1.292, 0.688, 12.608], [2.171, 6.55, 15.025]]}, "structure_after_r2SCAN": {"cell_angstrom": [10.5, 10.5, 28.0], "elements": "O Si O O O O O O O O O O O Si Si Si O O Si Si O O O O Si Si O Si Si O Si O Si O O O O Si O Si Si O O O Si O O O O O Si O O O O O O O Si O Si O Si O O Si Si Si Si O O O O Hf O O O Hf O O O Hf O O Hf O O Hf Hf O O Hf O O O O Hf O O O O Hf Hf O Hf O Hf Hf O Hf O O O Hf O O Hf O O Hf O O O Hf Hf O Hf O O O O Hf Hf O O Hf O O O O O Hf O O O O La O Dy O La O O Dy", "tags": "1001100011101111001100100000111001101100011111010110100111100001110011001211212221112211222111111221212222212112122211212211211122122112211122211111111111", "positions_angstrom": [[7.433, 6.517, 12.24], [8.002, 7.991, 6.239], [7.133, 3.147, 7.61], [8.005, 6.422, 9.508], [1.169, 5.651, 10.819], [8.863, 3.274, 5.702], [6.727, 7.056, 5.852], [1.797, 2.548, 8.689], [7.818, 4.014, 12.299], [7.55, 1.384, 12.368], [1.708, 8.001, 9.92], [3.029, 1.208, 6.775], [10.1, 7.315, 12.242], [5.225, 8.442, 14.243], [8.401, 2.722, 13.084], [4.157, 2.978, 12.829], [7.755, 9.486, 5.577], [6.931, 1.698, 5.353], [6.574, 5.036, 12.023], [3.689, 7.65, 11.851], [6.109, 5.636, 7.985], [7.339, 0.576, 7.714], [0.377, 2.53, 10.752], [2.779, 5.827, 8.591], [5.842, 5.8, 6.398], [6.678, 1.872, 8.48], [9.803, 2.257, 8.158], [6.895, 0.259, 6.155], [4.919, 9.27, 9.774], [1.067, 8.708, 15.147], [0.875, 6.315, 12.26], [10.271, 7.116, 8.37], [10.006, 3.238, 6.839], [2.186, 7.501, 12.626], [4.941, 1.887, 11.86], [5.298, 10.439, 6.157], [6.023, 5.245, 10.523], [6.311, 1.277, 11.239], [10.113, 4.796, 7.285], [2.876, 5.554, 6.991], [8.895, 7.682, 9.028], [6.975, 2.138, 10.028], [10.051, 2.552, 13.081], [5.041, 10.022, 13.968], [8.515, 7.744, 12.02], [0.449, 0.273, 9.487], [8.03, 8.326, 7.824], [0.868, 5.364, 13.499], [1.516, 6.285, 6.406], [4.032, 2.403, 14.357], [0.994, 2.219, 12.22], [4.183, 9.732, 8.323], [5.952, 10.354, 10.478], [0.881, 2.665, 6.19], [4.234, 6.1, 6.267], [8.98, 8.485, 10.45], [3.635, 6.424, 10.836], [3.839, 9.049, 11.009], [2.256, 6.503, 9.927], [3.01, 3.944, 6.797], [10.464, 6.344, 6.946], [6.355, 4.455, 5.583], [4.367, 0.51, 7.36], [7.875, 2.591, 14.6], [8.247, 9.048, 12.862], [6.389, 6.336, 9.396], [2.219, 2.569, 7.109], [7.271, 3.165, 5.997], [0.444, 1.855, 9.276], [5.702, 7.838, 9.547], [9.401, 7.14, 5.94], [5.075, 1.674, 8.263], [7.574, 9.615, 18.58], [9.222, 9.689, 21.978], [8.932, 9.427, 16.508], [2.966, 9.692, 17.074], [5.722, 8.226, 20.584], [9.17, 5.52, 18.248], [2.222, 0.449, 20.398], [2.223, 2.974, 20.586], [7.472, 0.483, 22.353], [7.343, 8.09, 17.155], [1.782, 4.424, 16.396], [9.112, 6.92, 16.753], [7.471, 7.107, 20.874], [3.97, 5.733, 22.345], [6.514, 1.083, 16.456], [3.76, 3.568, 16.066], [2.222, 9.691, 21.979], [3.973, 8.541, 22.405], [9.22, 0.443, 20.395], [5.929, 0.447, 18.262], [9.361, 1.606, 16.686], [5.212, 4.305, 12.71], [5.496, 9.187, 17.455], [7.492, 6.838, 18.765], [7.588, 2.896, 16.748], [3.972, 0.483, 22.349], [2.222, 8.224, 20.587], [5.695, 6.664, 16.922], [5.723, 5.7, 20.392], [2.072, 5.522, 18.299], [3.972, 1.858, 20.878], [9.222, 2.969, 20.589], [5.722, 4.442, 21.974], [7.469, 3.293, 22.404], [3.97, 7.11, 20.876], [0.384, 3.019, 17.057], [7.471, 8.541, 22.401], [4.022, 7.932, 17.142], [4.059, 1.334, 18.682], [0.473, 3.29, 22.404], [7.481, 4.32, 18.354], [5.723, 9.692, 21.978], [9.224, 8.22, 20.586], [0.469, 5.731, 22.354], [9.206, 0.277, 18.202], [3.866, 6.838, 18.809], [9.225, 5.693, 20.393], [2.21, 0.582, 18.233], [2.216, 5.698, 20.395], [3.973, 3.292, 22.404], [2.089, 7.033, 16.908], [0.214, 8.229, 16.863], [0.472, 7.104, 20.879], [0.424, 4.333, 18.594], [5.666, 5.22, 18.263], [5.717, 3.73, 16.684], [0.473, 8.54, 22.406], [7.471, 5.734, 22.345], [2.5, 2.992, 12.399], [2.222, 4.442, 21.977], [7.471, 1.856, 20.879], [0.371, 6.906, 18.708], [3.763, 4.364, 18.112], [0.472, 1.855, 20.878], [5.722, 2.975, 20.584], [7.554, 1.713, 18.693], [3.911, 5.124, 15.028], [0.484, 1.714, 18.717], [5.725, 0.449, 20.397], [9.222, 4.441, 21.978], [0.47, 0.481, 22.35], [2.088, 1.753, 16.516], [4.927, 7.55, 12.885], [0.497, 9.74, 18.15], [2.663, -0.09, 14.73], [3.869, 8.038, 15.094], [0.654, 9.443, 11.051], [9.276, 4.164, 16.624], [7.57, 0.008, 14.581], [6.608, 8.286, 15.075], [1.3, 0.629, 12.542], [2.233, 6.339, 14.831]]}, "notes_on_the_results": {"known_limit": "Where our DFT code holds a lanthanide's 4f shell in the core, it uses pslibrary's PAW files with an added f projector. That projector was set by agreement with VASP, so a repeat in VASP isn't wholly independent. "}, "run_times": ["melt and quench of 2 cells with the learned potential PET-MAD, 64 runs (154 atoms): 1,974 to 5,751 s each on 4 vCPUs (AMD EPYC, Intel Xeon).", "r²SCAN relaxation in our DFT code, 128 runs (154 atoms): 101 to 719 s each on 16 vCPUs (AMD EPYC, Intel Xeon).", "HSE06 single point in our DFT code, 4 runs (154 atoms): 476 to 935 s each on 16 vCPUs (AMD EPYC, Intel Xeon)."]}